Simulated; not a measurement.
{"formula": "Pt2ZnAl3", "space_group": "Pmc2_1", "property": "relaxed structure and formation energy", "method": {"name": "r²SCAN", "program": "our DFT code", "known_error": "On alloys and other crystals with few anions or none in our tests, it missed measured formation enthalpies by 0.05 eV per atom and volumes by 1.5% on average. Its competing phases and elements may have used any of our builds. Put on one zero, their energies agreed within 0.13 meV per atom in nine of ten, but about one magnetic run in fifty ended in another state."}, "notes": ["A learned potential took the relaxation's first steps, and DFT finished it. No distortion of lower symmetry was looked for, except any that an order of spins or orbitals brings, so the crystal may be unstable against one.", "The values with spin–orbit coupling rest on a further run, with no atom moved. All the others leave it out. In our tests on six compounds, our DFT code and VASP differed by 0.01 eV per atom on average in the coupling's effect on the formation energy.", "The hull is built from a list of measured and predicted phases of these elements, in the same method. Most of those were relaxed by a learned potential and then loosely by DFT, which in a few left the potential's cell as it was.", "In our tests the cohesive energies of 22 transition metals missed by 0.4 eV per atom on average, and a compound carries its elements' errors in proportion.", "The states at the Fermi level are averaged over about 0.1 eV.", "A label such as Pt1 counts that element's sites, in the structure's order.", "The formation energy is relative to fcc Pt, hcp Zn and fcc Al.", "Our list of phases has no other structure of this formula, so none was compared."], "values": {"formation_energy_eV_per_atom": -0.831, "energy_above_hull_meV_per_atom": 71, "cohesive_energy_eV_per_atom": 4.77, "band_gap_eV": 0.0, "states_at_fermi_level_per_eV_per_atom": 0.17, "unenhanced_sommerfeld_coefficient_mJ_per_K2_per_mol_of_atoms": 0.39, "density_g_per_cm3": 9.92, "volume_Å3_per_atom": 14.97, "magnetic_order": "none", "formation_energy_with_spin_orbit_eV_per_atom": -0.818, "band_gap_with_spin_orbit_eV": 0.0, "states_at_fermi_level_with_spin_orbit_per_eV_per_atom": 0.17, "dimensions_of_bonding": 3, "is_polar": true, "nearest_neighbours_Å": {"Pt–Al": 2.5, "Zn–Al": 2.66}, "neighbours": {"Pt1": "8 Al at 2.50 to 2.67 Å and 1 Zn at 2.86 Å", "Pt2": "6 Al (5 at 2.51 to 2.68 and 1 at 3.14 Å) and 4 Zn (2 at 2.68 and 2 at 2.72 Å)", "Zn": "4 Al (2 at 2.66, 1 at 2.78 and 1 at 2.89 Å), 5 Pt (2 at 2.68, 2 at 2.72 and 1 at 2.86 Å) and 2 Zn at 2.97 Å", "Al1": "4 Pt (1 at 2.50, 2 at 2.51 and 1 at 2.58 Å), 4 Al (2 at 2.76 and 2 at 2.82 Å) and 2 Zn at 2.78 and 2.89 Å", "Al2": "5 Pt (4 at 2.67 and 1 at 2.68 Å) and 6 Al at 2.73 to 3.08 Å", "Al3": "5 Pt (4 at 2.51 to 2.65 and 1 at 3.14 Å), 2 Zn at 2.66 Å and 4 Al (1 at 2.73, 2 at 2.82 and 1 at 3.08 Å)"}, "shortest_distances_of_other_pairs_Å": {"Pt–Pt": 3.09}, "lowest_mixture_of_other_formulas": [{"formula": "Pt2Al3", "space_group": "P-3m1", "share_of_atoms": 0.833, "formation_energy_eV_per_atom": -1.083, "structure_is_from": "the Materials Project"}, {"formula": "Zn", "share_of_atoms": 0.167}], "energy_above_that_mixture_meV_per_atom": 71}, "structure": {"cell": {"a": 4.091, "b": 8.098, "c": 5.424}, "sites": [["Pt", "2a", 0, 0.0913, 0], ["Pt", "2b", 0.5, 0.3898, 0.5142], ["Zn", "2a", 0, 0.4254, 0.8304], ["Al", "2a", 0, 0.2219, 0.4167], ["Al", "2b", 0.5, 0.0799, 0.6853], ["Al", "2b", 0.5, 0.2927, 0.0745]], "relaxed_in": "r²SCAN", "before_relaxation": {"source": "a calculated one from the Alexandria database", "space_group": "Pmc2_1", "cell": {"a": 4.013, "b": 8.079, "c": 5.754}, "sites": [["Pt", "2a", 0, 0.0941, 0], ["Pt", "2b", 0.5, 0.3894, 0.4982], ["Zn", "2a", 0, 0.4192, 0.8127], ["Al", "2a", 0, 0.2154, 0.4025], ["Al", "2b", 0.5, 0.0853, 0.6876], ["Al", "2b", 0.5, 0.2959, 0.0784]]}}, "notes_on_the_results": {"notes": ["No lower state came from starting with parallel spins."]}, "run_times": {"relaxation_and_ground_state": ["The learned potential PET-MAD, first guess at the structure, which DFT may not use (12 atoms): 14 s on 4 vCPUs (AMD EPYC).", "Our DFT code, r²SCAN single point, 5 runs (12 atoms): from 12 s (180 k-points, light settings) to 26 s (500 k-points) on 4 vCPUs (AMD EPYC), summing to 98 s.", "Our DFT code, r²SCAN relaxation, 2 runs (12 atoms): 16 s (210 k-points, 7 steps) and 16 s (500 k-points, 5 steps) on 16 vCPUs (AMD EPYC).", "Our DFT code, r²SCAN single point with band energies (12 atoms, 240 k-points, bands at 230 k-points): 14 s on 16 vCPUs (AMD EPYC).", "Our DFT code, r²SCAN single point with density of states (12 atoms, 108 k-points, 864-point k-mesh for the density of states): 11 s on 16 vCPUs (AMD EPYC).", "Our DFT code, r²SCAN+SOC single point with density of states (12 atoms, 108 k-points, 864-point k-mesh for the density of states): 31 s on 16 vCPUs (AMD EPYC).", "Together these used 31 vCPU-minutes."]}}